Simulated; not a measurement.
{"formula": "CaAl12O19", "space_group": "P6_3mc", "property": "elastic stiffness", "method": {"name": "r²SCAN, from the stresses under strains of about 1% with the atoms relaxed, at 0 K", "program": "dft", "known_error": "In our tests of r²SCAN on semiconductors and insulators without moments, the bulk modulus was typically 6% from the measured one (167 crystals), and the shear modulus 4%, mostly too high (57)."}, "notes": ["The constants are the independent ones, in Voigt's notation, with x along a and y in the plane of a and b.", "The first three moduli are a polycrystal's, as Hill's means of Reuss's and Voigt's bounds, and they give the sound speeds and the Debye temperature. The hydrostatic bulk modulus is a single crystal's, in the limit of zero pressure. The minimum conductivity is Cahill's estimate of what vibrations alone would carry in the same solid fully disordered, at high temperature, and isn't the crystal's.", "An elastically stable crystal can still have unstable vibrations.", "The remaining notes are on the crystal's structure and ground state.", "The gap in r²SCAN is typically 20 to 30% too narrow, by our tests."], "structure": {"cell": {"a": 5.557, "c": 21.905}, "sites": [["Ca", "2b", "1/3", "2/3", 0.0007], ["Al", "2a", 0, 0, 0.0143], ["Al", "2a", 0, 0, 0.2553], ["Al", "2b", "1/3", "2/3", 0.2832], ["Al", "2b", "1/3", "2/3", 0.4466], ["Al", "2b", "1/3", "2/3", 0.5644], ["Al", "2b", "1/3", "2/3", 0.7271], ["Al", "6c", 0.1677, 0.8323, 0.8645], ["Al", "6c", 0.1693, 0.8307, 0.1463], ["O", "2a", 0, 0, 0.1048], ["O", "2a", 0, 0, 0.4027], ["O", "2b", "1/3", "2/3", 0.2005], ["O", "2b", "1/3", "2/3", 0.8097], ["O", "6c", 0.1547, 0.8453, 0.7026], ["O", "6c", 0.1556, 0.8444, 0.3067], ["O", "6c", 0.1811, 0.8189, 0.5059], ["O", "6c", 0.4965, 0.5035, 0.9047], ["O", "6c", 0.497, 0.503, 0.1064]], "relaxed_in": "r²SCAN", "starting_structure": "a calculated one from the Alexandria database"}, "values": {"bulk_modulus_GPa": 202, "shear_modulus_GPa": 113, "young_modulus_GPa": 286, "poisson_ratio": 0.26, "elastically_stable": true, "elastic_constants_GPa": {"C11": 417, "C12": 185, "C13": 102, "C33": 275, "C44": 107}, "density_g_per_cm3": 3.79, "hydrostatic_bulk_modulus_GPa": 195, "bulk_modulus_bounds_GPa": [195, 210], "shear_modulus_bounds_GPa": [112, 114], "universal_anisotropy_index": 0.16, "bulk_over_shear_modulus": 1.79, "young_moduli_along_x_y_z_GPa": [322, 322, 240], "linear_compressibilities_along_x_y_z_per_TPa": [1.19, 1.19, 2.75], "longitudinal_sound_speed_km_per_s": 9.66, "transverse_sound_speed_km_per_s": 5.46, "mean_sound_speed_km_per_s": 6.08, "debye_temperature_K": 865, "minimum_lattice_thermal_conductivity_W_per_m_K": 2.6}, "measured": ["Measured on CaAl12O19 (hexagonal, P63/mmc): density 3.731 g/cm³.", "Measured on CaAl12O19 (hibonite, P63/mmc): density 3.69 g/cm³."], "ground_state": {"method": "r²SCAN", "program": "dft", "energy_above_hull_meV_per_atom": 2, "magnetic_order": "none"}, "run_times": {"this_property": ["r²SCAN relaxation in a fixed cell for the elastic constants, 5 runs (64 atoms, 54 k-points): from 26 s (2 steps) to 1.9 min (8 steps) on 16 vCPUs (AMD EPYC), summing to 6.1 min."]}}